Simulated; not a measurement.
{"formula": "ZnInGaSe4", "space_group": "I-4", "property": "surface energy and band edges", "of": {"face": "(1 0 0)", "termination": "2 Se, with ZnInGa at 1.54 Å beneath it as cut"}, "method": {"name": "r²SCAN+rVV10 on a slab, with HSE06 for the band edges that are marked so", "program": "dft", "known_error": "In our tests on ten faces, ionisation energies were on average 0.4 eV off in HSE06 and 0.8 in r²SCAN, and up to 1.1 and 1.7 too low (MgO), and seven faces' affinities 0.3 and 0.4 eV off on average, and up to 0.9 and 1.2; the surface energy is untested."}, "notes": ["The band edges are the crystal's own, and leave out the face's states in the gap.", "The cut isn't flat, but goes round some atoms.", "The cut breaks 3.2 Ga–Se (2.42 Å) and 3.2 Zn–Se (2.47 Å) bonds per nm², for the two new faces together.", "The slab is bare and stoichiometric. A learned potential (PET-OMat) chose its cut and starting positions, from which r²SCAN+rVV10 relaxed it, with its middle held. A reconstruction may have been missed.", "The remaining notes are on the crystal's structure and ground state.", "The gap in r²SCAN+rVV10 is typically 20 to 30% too narrow, by our tests."], "structure": {"cell": {"a": 5.556, "c": 11.401}, "sites": [["Zn", "2a", 0, 0, 0], ["In", "2c", 0, 0.5, 0.25], ["Ga", "2b", 0, 0, 0.5], ["Se", "8g", 0.2193, 0.2733, 0.6261]], "relaxed_in": "r²SCAN+rVV10", "starting_structure": "a calculated one, made by putting other elements into a structure from the Materials Project or the Crystallography Open Database and relaxing it with the learned potential PET-OMat", "slab": {"atoms": 42, "thickness_A": 16.7, "surface_cell": {"a": 5.56, "b": 11.4, "gamma": 90.0}}}, "values": {"surface_energy_J_per_m2": 0.62, "ionisation_energy_eV": 6.57, "electron_affinity_eV": 4.87, "ionisation_energy_hse06_eV": 6.87, "electron_affinity_hse06_eV": 4.69, "gap_at_face_eV": 1.18, "filled_surface_states_above_valence_top_eV": 0.53, "tensile_surface_stress_averaged_over_directions_N_per_m": 0.2, "outer_atoms_move_out_from_slab_middle_A": {"Se": 0.1}}, "ground_state": {"method": "r²SCAN+rVV10", "program": "dft", "energy_above_hull_meV_per_atom": 3, "magnetic_order": "none"}, "run_times": {"this_property": ["The learned potential PET-OMat, first guess at the structure, which DFT may not use (7 atoms): 10 s on 4 vCPUs (AMD EPYC).", "The learned potential PET-OMat, screening and relaxations of candidate slabs, 4 runs (at most 128 atoms): from 46 s (1 face) to 5.1 min (14 faces) on 16 vCPUs, summing to 8.6 min.", "r²SCAN+rVV10 single point, 24 runs: from 8 s (14 atoms, 42 k-points) to 2.9 min (56 atoms, 50 k-points, cell with vacuum) on 16 vCPUs (AMD EPYC), summing to 23 min.", "r²SCAN+rVV10 single point, 8 runs: from 8 s (7 atoms, 63 k-points) to 1.7 min (7 atoms, 1,088 k-points) on 4 vCPUs, summing to 4.1 min.", "r²SCAN+rVV10 relaxation in a fixed cell, 8 runs (6 k-points, cell with vacuum): from 30 s (28 atoms, 5 steps) to 3.3 min (84 atoms, 6 steps) on 16 vCPUs (AMD EPYC), summing to 13 min.", "r²SCAN+rVV10 single point with band energies, 4 runs (cell with vacuum): from 2.1 min (56 atoms, 8 k-points, bands at 22 k-points) to 4.7 min (84 atoms, 6 k-points, bands at 17 k-points) on 16 vCPUs, summing to 13 min.", "r²SCAN+rVV10 single point with band energies (7 atoms, 4×4×4 k-mesh, bands at 1 k-point): 7 s on 4 vCPUs (AMD EPYC).", "HSE06 single point (7 atoms, 4×4×4 k-mesh): 20 s on 16 vCPUs (AMD EPYC).", "HSE06 single point, 4 runs (cell with vacuum): from 88 s (28 atoms, 6 k-points) to 3.1 min (56 atoms, 4 k-points) on 16 vCPUs (AMD EPYC), summing to 8.8 min.", "Together these used 18 vCPU-hours.", "These runs were for 7 cuts of its faces together."]}}